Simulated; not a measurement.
{"formula": "Ba2Mg3Zn2", "space_group": "C2/m", "property": "relaxed structure and formation energy", "method": {"name": "r²SCAN", "program": "dft", "known_error": "On alloys and other crystals with few anions or none in our tests, it missed measured formation enthalpies by 0.05 eV per atom and volumes by 1.5% on average. Its competing phases and elements may have used any of our builds. Put on one zero, their energies agreed within 0.13 meV per atom in nine of ten, but about one magnetic run in fifty ended in another state."}, "notes": ["A learned potential took the relaxation's first steps, and DFT finished it. No distortion of lower symmetry was looked for, except any that an order of spins or orbitals brings, so the crystal may be unstable against one.", "The states at the Fermi level are averaged over about 0.1 eV.", "A label such as Mg1 counts that element's sites, in the structure's order."], "values": {"formation_energy_eV_per_atom": null, "cohesive_energy_eV_per_atom": 1.86, "band_gap_eV": 0.0, "states_at_fermi_level_per_eV_per_atom": 0.65, "unenhanced_sommerfeld_coefficient_mJ_per_K2_per_mol_of_atoms": 1.53, "density_g_per_cm3": 3.82, "volume_Å3_per_atom": 29.73, "magnetic_order": "ferrimagnetic", "kind_of_order_is_decided_in_this_method": false, "net_moment_μB_per_formula_unit": 0.14, "dimensions_of_bonding": 3, "is_polar": false, "nearest_neighbours_Å": {"Mg–Zn": 2.85, "Ba–Zn": 3.48}, "neighbours": {"Ba": "4 Zn (1 at 3.48, 2 at 3.60 and 1 at 3.61 Å), 8 Mg at 3.80 to 3.95 Å and 3 Ba (1 at 4.05 and 2 at 4.14 Å)", "Mg1": "4 Zn at 2.88 Å, 2 Mg at 3.09 Å and 6 Ba (4 at 3.87 and 2 at 3.95 Å) [icosahedron]", "Mg2": "3 Zn (1 at 2.85 and 2 at 2.92 Å), 3 Mg (1 at 3.09 and 2 at 3.13 Å) and 5 Ba (2 at 3.80, 1 at 3.81 and 2 at 3.83 Å)", "Zn": "5 Mg (1 at 2.85, 2 at 2.88 and 2 at 2.92 Å), 1 Zn at 3.42 Å and 4 Ba (1 at 3.48, 2 at 3.60 and 1 at 3.61 Å)"}, "energy_above_hull_meV_per_atom": null}, "structure": {"cell": {"a": 12.443, "b": 4.632, "c": 8.389, "beta": 120.58}, "sites": [["Ba", "4i", 0.367, 0, 0.2283], ["Mg", "2a", 0, 0, 0], ["Mg", "4i", 0.1515, 0, 0.4274], ["Zn", "4i", 0.3617, 0, 0.7943]], "relaxed_in": "r²SCAN", "before_relaxation": {"source": "a calculated one from the Alexandria database", "space_group": "C2/m", "cell": {"a": 12.397, "b": 4.614, "c": 8.434, "beta": 119.25}, "sites": [["Ba", "4i", 0.3666, 0, 0.2281], ["Mg", "2a", 0, 0, 0], ["Mg", "4i", 0.1471, 0, 0.4288], ["Zn", "4i", 0.3582, 0, 0.7921]]}}, "notes_on_the_results": {"notes": ["The energy above the hull has no value, since the competing phases weren't searched for spins that no one atom holds, which could lower them too. Nor were the elements, so the formation energy, which such spins could change by much of its size, has no value either.", "The magnetic order is undecided, since the lowest states are too close to rank with confidence. The spin density's absolute value adds up to 1.02 μB per formula unit, and the moments within atomic spheres, without their signs, to 0.16. Before it's relaxed, this state lies 3.7 meV per atom below the one without spin, and 3.6 on a finer k-mesh. DFT often gives a metal weak moments that the real one lacks, so this one's may not be real.", "The lowest antiferromagnetic state lies 0.1 meV per atom above this one, with the full k-points and before either is relaxed."]}, "run_times": {"relaxation_and_ground_state": ["The learned potential PET-MAD, first guess at the structure, which DFT may not use (7 atoms): 12 s on 4 vCPUs (AMD EPYC).", "r²SCAN single point, 6 runs (7 atoms): from 7 s (180 k-points, light settings) to 59 s (180 k-points, spin-polarised, light settings) on 4 vCPUs (AMD EPYC), summing to 2.4 min.", "r²SCAN single point, 5 runs: from 13 s (7 atoms, 450 k-points) to 24 s (14 atoms, 96 k-points, spin-polarised, light settings) on 16 vCPUs (AMD EPYC), summing to 92 s.", "r²SCAN relaxation (7 atoms, 192 k-points, spin-polarised, 6 steps): 32 s on 16 vCPUs (AMD EPYC).", "r²SCAN single point, 22 runs: from 17 s (7 atoms, 96 k-points, light settings) to 4.8 min (7 atoms, 576 k-points, spin-polarised) on 4 vCPUs (Intel Xeon), summing to 37 min.", "r²SCAN relaxation (7 atoms, 576 k-points, spin-polarised, 5 steps): 78 s on 16 vCPUs (Intel Xeon).", "r²SCAN single point with band energies (7 atoms, 576 k-points, bands at 315 k-points, spin-polarised): 4.7 min on 4 vCPUs (Intel Xeon).", "Together these used 3.9 vCPU-hours."]}}